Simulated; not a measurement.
{"formula": "Cs2HgCl4", "space_group": "Pnma", "property": "the elastic constants, and the bulk, shear and Young's moduli", "method": {"name": "small strains, starting from the crystal as relaxed in revPBE", "program": "our DFT code", "run_in": "revPBE", "as_run": ["Our DFT code strained the relaxed crystal, in revPBE."], "in_general": "The cell is strained slightly along each independent direction, its atoms are relaxed, and the elastic constants are read from the stresses, in the ground state's own method and magnetic order. The moduli are Hill's means for a dense polycrystal at 0 K. They say how a perfect crystal gives at first, and nothing of when it yields or breaks. Our DFT code, VASP or ABINIT gives the forces and stresses, and our own scripts fit the constants to them. Outside our DFT code they also relax the atoms, and they correct VASP's stress for its cutoff."}, "notes": ["Our DFT code strained the relaxed crystal, in revPBE."], "caution": "Some of these results are doubtful; see the notes after them.", "structure": {"cell": {"a": 10.289, "b": 8.2, "c": 14.722}, "sites": [["Cs", "4c", 0.0146, 0.25, 0.1842], ["Cs", "4c", 0.379, 0.25, 0.9385], ["Hg", "4c", 0.286, 0.25, 0.5743], ["Cl", "4c", 0.0287, 0.25, 0.9255], ["Cl", "4c", 0.1871, 0.25, 0.4112], ["Cl", "8d", 0.1789, 0.502, 0.6452]], "relaxed_in": "revPBE", "starting_structure": "a calculated one from the Materials Project"}, "values": {"bulk_modulus_in_GPa": null, "shear_modulus_in_GPa": null, "Young's_modulus_in_GPa": null}, "notes_on_the_results": {"notes": ["Stiffness: a strain of about 1% moves atoms by up to 0.51 Å, too far for the stresses to be taken as linear in it, so there are no reliable elastic constants. The crystal is very soft along that motion, or unstable. Atoms of the site Cl2 move furthest, one of them roughly along b, under the strain ε₁ = +1%, ε₄ = +1.5% (x along a and y in the plane of a and b).", "A linear fit to the stresses all the same gives, in GPa, C₁₁ = 11.0, C₁₂ = 3.4, C₁₃ = 3.2, C₂₂ = 8.5, C₂₃ = 2.9, C₃₃ = 7.2, C₄₄ = −11.0, C₅₅ = 1.9, C₆₆ = −1.4 (atoms relaxed under strains of about 1%, x along a and y in the plane of a and b). By those the crystal would be mechanically unstable. These numbers may be far off, and don't count as results."]}, "run_times": {"this_calculation": ["Our DFT code, revPBE relaxation in a fixed cell for the elastic constants, 6 runs (28 atoms, 18 k-points): from 20 s (5 steps) to 55 s (8 steps) on 16 vCPUs (AMD EPYC), summing to 3.5 min."]}}